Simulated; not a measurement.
{"material": "amorphous Si₅₀B₂₅K₂₅ oxide", "nominal_atomic_percent": {"B": 10.0, "K": 10.0, "O": 60.0, "Si": 20.0}, "how_its_cells_were_made": "The learned potential PET-MAD-S 1.6 cooled 6 melts of about 100 atoms (starting temperature 3900 to 4500 K) at 110 to 120 K/ps, with its pressure corrected to DFT's, to 45% of their starting temperature, and then to 300 K in a few ps. VASP, in r²SCAN+rVV10 without spin, then relaxed each glass's atoms and volume at 0 K. Springs kept the hot anions from pairing. So fast a quench leaves more disorder than a real glass has, and the composition may really crystallise or unmix.", "cell": "Number 6 of 6. One cell's values scatter about the glass's.", "atoms_in_the_cell": {"B": 10, "K": 10, "O": 60, "Si": 20}, "structure": {"method": "A learned potential's quench, last relaxed in r²SCAN+rVV10 by our DFT code.", "cubic_cell_side_angstrom": 11.425, "positions_angstrom": {"B": [[5.01, 7.27, 3.34], [9.6, 11.15, 2.46], [10.2, 3.67, 7.09], [0.2, 5.83, 10.6], [8.94, 7.02, 5.49], [0.33, 3.49, 0.24], [11.15, 8.23, 11.28], [2.53, 0.4, 10.85], [7.2, 6.55, 2.27], [10.3, 11.11, 9.5]], "K": [[7.14, 9.75, 4.34], [7.93, 9.59, 0.38], [0.63, 11.33, 4.48], [4.34, 2.89, 0.57], [4.48, 1.08, 4.63], [8.66, 4.81, 0.29], [10.54, 7.59, 2.72], [1.85, 2.76, 8.43], [6.01, 4.22, 8.21], [3.63, 10.53, 2.01]], "O": [[1.44, 8.06, 8.69], [7.17, 9.18, 7.9], [6.51, 3.59, 10.79], [5.25, 2.05, 6.95], [6.7, 1.56, 9.16], [9.92, 3.73, 4.08], [2.84, 1.55, 2.58], [9.31, 9.99, 3.01], [0.46, 7.11, 11.27], [9.09, 4.29, 6.52], [2.79, 1.59, 10.41], [0.1, 9.26, 0.68], [6.32, 7.39, 2.99], [4.93, 11.23, 8.36], [3.4, 10.7, 10.58], [10.14, 7.88, 7.98], [2.43, 10.44, 8.14], [7.32, 3.85, 4.65], [3.79, 8.25, 6.56], [9.93, 8.3, 10.6], [4.51, 8.28, 4.1], [3.07, 5.16, 5.06], [10.34, 5.88, 9.84], [4.35, 8.81, 9.07], [3.45, 6.39, 8.44], [11.42, 2.73, 10.57], [10.03, 7.85, 5.42], [8.83, 2.41, 10.42], [0.51, 5.33, 4.62], [10.19, 3.43, 8.39], [4.93, 3.86, 3.7], [1.26, 5.53, 9.6], [10.28, 11.29, 10.94], [9.26, 10.04, 6.57], [7.22, 0.18, 7.1], [8.17, 7.03, 1.56], [4.21, 6.24, 2.9], [6.77, 2.54, 2.42], [8.85, 6.04, 4.55], [5.8, 6.97, 7.79], [8.94, 10.63, 9.12], [10.94, 0.01, 2.03], [0.76, 2.85, 1.36], [0.41, 9.42, 6.68], [10.54, 0.96, 8.82], [6.93, 5.15, 2.39], [2.59, 4.22, 2.59], [0.95, 2.72, 3.99], [7.95, 7.14, 6.41], [1.49, 0.02, 0.29], [1.37, 6.02, 6.97], [1.99, 7.55, 4.82], [11.38, 10.18, 9.15], [6.93, 1.07, 0.3], [0.17, 4.83, 0.23], [11.29, 3.35, 6.29], [6.12, 11.37, 2.58], [8.7, 0.77, 2.23], [8.06, 6.98, 9.12], [2.85, 10.14, 4.75]], "Si": [[3.68, 4.87, 3.56], [7.28, 7.59, 7.82], [3.22, 8.66, 5.07], [1.07, 9.57, 8.21], [4.33, 7.66, 7.95], [8.76, 4.46, 4.94], [5.95, 0.98, 7.85], [1.82, 2.73, 2.57], [8.17, 10.47, 7.74], [0.01, 10.91, 0.58], [10.2, 2.32, 9.59], [1.82, 6.5, 8.47], [6.49, 3.87, 3.25], [11.42, 3.78, 4.71], [9.65, 7.24, 9.4], [7.2, 2.2, 10.55], [10.33, 8.84, 6.7], [3.8, 10.35, 9.05], [1.75, 6.06, 5.4], [7.11, 1.0, 1.94]]}}, "density": {"method": "The volume that VASP's r²SCAN+rVV10 gave after the learned potential's quench.", "known_error": "It was 4% from the measured density (root mean square) in 45 oxide glasses and dense films.", "g_per_cm3": 2.25}, "thermal_conductivity": {"method": "Calculated by the harmonic theory of Allen and Feldman, in r²SCAN+rVV10 without spin, by our plane-wave PAW DFT code. That relaxed the cell's atoms again at its volume, to 0.003 eV/Å, and found its force constants by perturbation theory, at 500 eV and Γ. They were interpolated to 4×4×4 wavevectors, with the long-ranged forces of the Born charges. A mode's diffusivity sums its couplings to the others by the heat flux, and we gave that sum's delta function a Gaussian's standard deviation of 1.4 meV, which is four spacings of the lower half of the modes. The modes have Bose–Einstein statistics, and the structure is frozen at every temperature. Anharmonicity, the long free paths of sound waves, any electrons' heat and a film's interfaces are left out.", "known_error": "It usually reads low, and it failed its check on films. For about 55 bulk oxide glasses at room temperature, it gave a median 0.8 of the measured value, and 0.65 to 1.1 for eight in ten. About a quarter of those were measured as diffusivities, which we multiplied by our own heat capacities. For 19 oxide and nitride films the median was 0.8 too, but that range was 0.5 to 1.6, and it predicted the changes between one laboratory's films no better than assuming none. In–Zn and In–Ga–Zn oxides read 0.45 to 0.75, and no oxide of Hf or Zr could be checked. Other temperatures are nearly unchecked, and the cold values can be much lower still, as Si₃N₄'s was at 100 K.", "cautions": ["Some of these results are doubtful; see the notes after them."], "at_300_k_w_per_m_k": 0.645, "along_x_y_and_z_at_300_k_w_per_m_k": [0.815, 0.57, 0.549], "by_temperature_w_per_m_k": {"100 K": 0.362, "150 K": 0.469, "200 K": 0.545, "250 K": 0.601, "300 K": 0.645, "400 K": 0.707, "500 K": 0.748, "600 K": 0.776}, "notes_on_the_results": {"cautions": ["In this cell, some interpolated modes away from Γ are imaginary, and are left out."]}}, "dielectric_response": {"method": "Perturbation theory in r²SCAN+rVV10 by our DFT code, on a shifted 2×2×2 mesh, with the ions' part from the harmonic modes at Γ. One soft mode can dominate that part in a cell.", "known_error": "These weren't themselves checked against measurements. In 356 oxide cells both constants were a median 2% above those of a method in VASP, whose static constant erred by about 25% against measured oxides. That one was 1.6 to 1.8 times too high for five of nine films with much La or Zr, and only 0.4 to 0.6 of the four highest measured constants, those of Nb₂O₅, SrTa₂O₆, LaLuO₃ and a bismuth borate.", "electronic_dielectric_constant": 2.2, "static_dielectric_constant": 6.59, "mean_born_charges_e": {"B": 2.18, "K": 1.17, "O": -1.59, "Si": 3.1}}, "run_times": ["r²SCAN+rVV10 relaxation, perturbation theory with a field and Allen–Feldman sums in our DFT code (100 atoms): 485 s on 16 vCPUs (AMD EPYC)."]}